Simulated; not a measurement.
{"formula": "Ba2GaSbS5", "space_group": "Pnma", "property": "Mössbauer parameters", "of": {"nucleus": "121Sb"}, "method": {"name": "r²SCAN+rVV10", "program": "dft", "known_error": "In our tests its isomer shifts missed 16 measured ones by 0.5 mm/s on average, and its quadrupole couplings missed 83 measured ones of various elements, three of them Sb's, by 10% in the median."}, "notes": ["The parameters are for atoms at rest. Velocities are for the γ ray of 37.13 keV. The coupling is eQVzz, for the ground level's tabulated quadrupole moment Q of −543 mb (Stone, IAEA, INDC(NDS)-0833, 2021).", "The isomer shift is against InSb, from the density at the nucleus by a straight line that is fitted to the measured shifts of 16 sites. In our tests that line put InSb itself at +0.47 mm/s, and not at zero. How well it ranks similar crystals hasn't been tested.", "Spin–orbit coupling is left out, which can move the gradients at and beside Sb. In our tests it moved some heavy elements' by next to nothing, and Bi's in Bi₂Se₃ by over half.", "The remaining notes are on the crystal's structure and ground state.", "The gap in r²SCAN+rVV10 is typically 20 to 30% too narrow, by our tests."], "values": {"sites": {"Sb": {"isomer_shift_mm_per_s": -5.41, "quadrupole_coupling_mm_per_s": 10.7, "Vzz_1e21_V_per_m2": -24.4, "asymmetry": 0.49, "Vzz_axis": "at 37° to its shortest bond (to S)"}}}, "structure": {"cell": {"a": 12.157, "b": 8.868, "c": 8.952}, "sites": [["Ba", "8d", 0.177, 0.0069, 0.1202], ["Ga", "4c", 0.4055, 0.25, 0.3286], ["Sb", "4c", 0.4772, 0.25, 0.9734], ["S", "4c", 0.008, 0.25, 0.967], ["S", "4c", 0.2254, 0.25, 0.3826], ["S", "4c", 0.2888, 0.25, 0.8808], ["S", "8d", 0.0543, 0.5509, 0.6727]], "relaxed_in": "r²SCAN+rVV10", "starting_structure": "a calculated one from the Materials Project"}, "ground_state": {"method": "r²SCAN+rVV10", "program": "dft", "energy_above_hull_meV_per_atom": 0, "magnetic_order": "none"}, "notes_on_the_results": {"notes": ["By Löwdin's projections, Sb's valence shell holds 1.81 s and 2.35 p electrons, of which the p orbital along the axis of Vzz holds 0.92 electrons, and the two across it 0.72 each on average. These counts move charge from anions to cations, so they compare only between sites with like neighbours, and to about 0.03 electron. In our tests such counts followed large changes of a gradient, but not always those of about 10%. In a few test crystals an s electron was worth about −19 mm/s of shift, and a p electron +1."]}, "run_times": {"this_property": ["r²SCAN+rVV10 single point with electric field gradients (36 atoms, 36 k-points): 25 s on 16 vCPUs (AMD EPYC).", "r²SCAN+rVV10 single point (36 atoms, 36 k-points): 32 s on 16 vCPUs (AMD EPYC).", "Together these used 15 vCPU-minutes."]}}